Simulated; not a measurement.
{"formula": "NaSbS2", "space_group": "C2/c", "property": "the band gap in the modified Becke–Johnson potential, a semilocal stand-in for a hybrid", "method": {"name": "the mBJ potential, starting from the crystal as relaxed in r²SCAN", "program": "VASP 6.6.1", "run_in": "mBJ", "in_general": "Tran and Blaha's potential (2009) is made for gaps. It is self-consistent on the ground state's structure and magnetic order, without spin–orbit coupling. In our tests against measured gaps, it erred by 0.2 eV without bias for 29 common s–p semiconductors, where r²SCAN was 0.55 too low. mBJ averaged 0.7 too low for wide-gap insulators, 0.4 for empty d shells and 1.3 for copper(I). Open d shells can be far off. VASP gives the potential and its levels, and our own scripts find the band edges.", "caveats": ["The authors of mBJ fitted its two parameters to the measured band gaps of 23 solids, and this crystal may have been among them.", "It was published in P-1, but has C2/c within 0.1 Å."]}, "values": {"band_gap_in_mBJ_in_eV": 1.48, "excess_of_the_least_direct_gap_over_the_band_gap_in_mBJ_in_eV": 0.05}, "structure": {"cell": {"a": 8.285, "b": 8.328, "c": 6.863, "beta": 124.58}, "sites": [["Na", "4e", 0, 0.1343, 0.25], ["Sb", "4e", 0, 0.6015, 0.25], ["S", "8f", 0.2213, 0.4114, 0.2407]], "relaxed_in": "r²SCAN", "starting_structure": "a measured one from the Crystallography Open Database"}, "notes_on_the_results": {"notes": ["Band gap in mBJ, by VASP, on the structure that r²SCAN gave: 1.48 eV, indirect, from the zone-boundary point k = (0, 1, 0) to a point near k = (0.96, 0, −0.52). The least direct gap is 1.53 eV, at the zone-boundary point k = (0, 1, 0). Here k is in the reciprocal axes of the conventional cell.", "The potential's strength c, which follows from the cell's mean of |∇ρ|/ρ, is 1.28. Becke and Johnson's own potential has c = 1.", "Band gap in r²SCAN itself, by our DFT code in the ground state: 1.20 eV, indirect, from the zone-boundary point k = (0, 1, 0) to a point near k = (0.95, 0, −0.56)."]}, "run_times": {"this_calculation": ["VASP, mBJ ground state and band-edge search (8 atoms, 4×4×4 k-mesh): 2.7 min on 16 vCPUs (AMD EPYC)."]}}